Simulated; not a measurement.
{"formula": "SrAgSb2", "space_group": "Pnma", "property": "Bader charges", "method": {"name": "r²SCAN+rVV10, with Bader's analysis of the density", "program": "our DFT code", "known_error": "In our tests on over 100 crystals, our DFT code's and VASP's mean charges of an element differed by 0.01 e in the median, and by about 0.3 e at most, in perchlorates, where our DFT code's match a calculation with all the electrons."}, "notes": ["Sites are numbered by element in the order of the structure's list, and are given only where an element's atoms differ by 0.05 e or more.", "A Bader charge is not an oxidation state: in a salt it's usually smaller, and in an alloy it also counts how the atoms share the space.", "Our own script averages the atoms' charges, and gives any maximum of the density on a bond between two like atoms of a non-metal or metalloid to those atoms.", "Electrons between the atoms, as in an electride, count as an atom's unless the density has a maximum there.", "The values leave out spin–orbit coupling."], "structure": {"cell": {"a": 21.918, "b": 4.46, "c": 4.565}, "sites": [["Sr", "4c", 0.1234, 0.25, 0.2165], ["Ag", "4c", 0.2511, 0.25, 0.7173], ["Sb", "4c", 0.0023, 0.25, 0.7065], ["Sb", "4c", 0.3271, 0.25, 0.2172]], "relaxed_in": "r²SCAN+rVV10", "starting_structure": "a calculated one from the Alexandria database"}, "values": {"mean_charges_e": {"Sr": 1.39, "Ag": -0.2, "Sb": -0.59}, "charges_of_unlike_sites_e": {"Sb1": -0.51, "Sb2": -0.67}, "mean_basin_volumes_Å3": {"Sr": 19.7, "Ag": 21.2, "Sb": 35.3}}, "ground_state": {"method": "r²SCAN+rVV10", "program": "our DFT code", "energy_above_hull_meV_per_atom": 62, "magnetic_order": "none"}, "run_times": {"this_property": ["Our DFT code, r²SCAN+rVV10 single point with Bader charges (16 atoms, 216 k-points): 17 s on 16 vCPUs (AMD EPYC)."]}}